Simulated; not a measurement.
{"formula": "RbLiGeF6", "space_group": "P312", "property": "band gap", "method": {"name": "HSE06, without phonons or spin–orbit coupling, but for the values that name the coupling", "program": "dft"}, "notes": ["HSE06's band edges were sought on its k-mesh, at points where the ground state's bands lie at or near their edges, and where its own levels pointed to a narrower gap. So a place that symmetry doesn't fix is usually taken from those bands, and is only rough.", "Coordinates of k are in the reciprocal axes of the conventional cell."], "values": {"band_gap_eV": 8.71, "gap_type": "indirect", "valence_top_at": "near k = (0.35, 0.31, 0.4)", "conduction_bottom_at": "Γ", "least_direct_gap_eV": 8.76, "least_direct_gap_at": "Γ", "band_gap_with_spin_orbit_eV": 8.71}, "structure": {"cell": {"a": 5.131, "c": 6.08}, "sites": [["Rb", "1a", 0, 0, 0], ["Li", "1d", "1/3", "2/3", 0.5], ["Ge", "1f", "2/3", "1/3", 0.5], ["F", "6l", 0.3921, 0.0325, 0.6701]], "relaxed_in": "r²SCAN", "starting_structure": "a calculated one from the Alexandria database"}, "ground_state": {"method": "r²SCAN", "program": "dft", "energy_above_hull_meV_per_atom": 14, "band_gap_eV": 7.28, "magnetic_order": "none"}, "notes_on_the_results": {"notes": ["Spin–orbit coupling doesn't change the gap in r²SCAN on this structure, and so is taken not to change HSE06's."], "on_the_method": {"known_error": "In our tests on 19 halides to which it gave over 6 eV, HSE06 was 2 eV narrower than the measured gap on average."}}, "run_times": {"this_property": ["HSE06 single point with band energies (9 atoms, 48 k-points, bands at 3 k-points): 8 s on 16 vCPUs (AMD EPYC).", "r²SCAN+SOC single point with band energies (9 atoms, 81 k-points, with a search for the band edges over many further k-points): 17 s on 16 vCPUs (Intel Xeon).", "Together these used 6.7 vCPU-minutes.", "Of these, the runs added for a study of the band edges with spin–orbit coupling (methods run: r²SCAN+SOC) used 4.5 vCPU-minutes.", "A calculation may also rest on runs that weren't added for it."]}}